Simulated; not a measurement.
{"formula": "Si3P4", "space_group": "P-43m", "property": "point defect", "of": {"defect": "interstitial Si"}, "method": {"name": "r²SCAN supercell at one k-point, searched from several starting structures in PBEsol, corrected for its size, and set against HSE06's band edges", "program": "VASP 6.6.1, with our DFT code for the band edges and the permittivity, and pydefect 0.10.1 for the correction"}, "caution": "Some of these results are doubtful; see the notes after them.", "values": {"host_band_gap_eV": 1.02, "stable_charges": [4, 3], "further_charges_may_be_stable": true, "transition_levels": [{"charges": "+4/+3", "above_valence_band_eV": null, "below_conduction_band_eV": null}], "formation_energy_with_fermi_level_at_valence_band_top_eV": {"+4": -0.61, "+3": null}, "formation_energy_with_fermi_level_in_mid_gap_eV": 1.42, "growth_for_these_energies": {"favours_the_defect": "most", "chemical_potentials_from_elements_at_0_K_eV": {"Si": -0.25}, "in_equilibrium_with": ["the phases into which the crystal would decompose, in its place", "solid SiP from the Materials Project", "solid SiP₂ from the Materials Project"]}}, "structure": {"cell": {"a": 5.083}, "sites": [["Si", "3c", 0, 0.5, 0.5], ["P", "4e", 0.2274, 0.2274, 0.2274]], "relaxed_in": "r²SCAN", "starting_structure": "a calculated one from the Alexandria database"}, "ground_state": {"method": "r²SCAN", "program": "our DFT code", "energy_above_hull_meV_per_atom": 31, "magnetic_order": "none"}, "notes_on_the_results": {"notes": ["Charges from +4 to 0 were calculated, in a supercell of 56 atoms whose images lie 10.2 Å apart. There, at one mean-value k-point, away from Γ, VASP relaxed 22 defect structures with PBEsol, and then, with r²SCAN, the best at each charge that the defect held. A relaxation stops, often at its first step in the second functional, once it is predicted to gain under 4 meV more in the first or 8 meV in the second, and that gain is counted. One that runs out of steps may have up to 50 meV left. The size correction (after Kumagai and Oba) uses a static permittivity of 13.1.", "Aligned by the mean electrostatic potential, HSE06's valence-band top lies 0.31 eV below r²SCAN's, and its conduction-band bottom 0.08 eV above r²SCAN's, whose gap is 0.63 eV with the supercell's settings. Unless it is said below, a deep level stays put while those edges move, so its depth changes by that edge's shift.", "The level (+4/+3) isn't settled: at a charge of +3, no state was found that holds its electron, but with a calculated band mass of 0.54 free-electron masses that would be bound too tightly for a hydrogen-like model. Whatever that state's energy, the charges +4 and +2 cross 0.84 eV above the valence-band top and 0.18 eV below the conduction-band bottom.", "At a charge of +2, it has 3 P at 2.22 Å. At a charge of +4, it has 4 P at 2.24 Å.", "At a charge of 0 it or the atoms near it can rearrange, but the best such structure that was found misses being stable by 0.28 eV where it comes nearest: it has 3 P at 2.15 to 2.30 Å and 1 Si at 2.34 Å, and one P atom has moved 0.9 Å away from it.", "These energies put the crystal 31 meV per atom above its competing phases of other formulas, so it is taken as level with them, which narrows the chemical potentials' range or fixes them. From its element at 0 K, whatever else that would form, it costs 0.25 eV less.", "No run was made at a negative charge, since the search stops where PBEsol shows no level of the defect's own for more electrons, so such a state isn't ruled out.", "These further numbers aren't settled. With a calculated band mass of 0.54 free-electron masses, a hydrogen-like model would bind the electron at a charge of +3 by roughly 0.69 eV, though it doesn't hold for so tight an orbit.", "Whether a charge more negative than +3 is stable isn't known, since that turns on an energy that this method can't give.", "These numbers aren't settled, and are only for information. With the Fermi level at the valence-band top, the formation energy came out at 0.15 eV or less at a charge of +3, 1.07 eV at +2, 1.91 eV at +1 and 2.89 eV at 0. A bound isn't a run's energy, but that of the next charge with a weakly bound carrier added. Counted from the valence-band top, the runs put the level (+1/0) at 0.97 eV.", "With the Fermi level less than 0.15 eV above the valence-band top its energy is below zero, so it would form until it had pushed the Fermi level back.", "The size correction reaches 2.9 eV, so the energy at a charge of +4 is less sure. Only the nearest neighbours are listed, so longer bonds may be left out.", "The remaining notes are on the crystal's structure and ground state.", "At its size, the gap in r²SCAN is typically 20 to 40% too narrow, by our tests, and can be under half the real one."], "on_the_method": {"known_error": "This sort of defect wasn't checked systematically, but donors' levels deeper than 0.1 eV were 0.4 eV from measured ones on average, and anion vacancies' 0.6 eV; formation energies were 0.5 eV off for Schottky and Frenkel pairs, nearly all in halides, and a like calculation of neutral oxygen vacancies was 0.8 eV off."}}, "run_times": {"this_property": ["Our DFT code, r²SCAN single point (7 atoms, 5×5×5 k-mesh): 3 s on 4 vCPUs (Intel Xeon 6975P-C).", "Our DFT code, HSE06 single point with band energies (7 atoms, 108 k-points, bands at 2 k-points): 15 s on 16 vCPUs (AMD EPYC).", "Our DFT code, r²SCAN single point with band energies (7 atoms, 128 k-points, bands at 4 k-points): 4 s on 4 vCPUs (AMD EPYC).", "Our DFT code, r²SCAN DFPT Γ-point phonons, permittivity and Born charges with their ground state (7 atoms, 500 k-points, 14×14×14 k-mesh for the density and further k-points of its own for the field's response): 45 s on 16 vCPUs (AMD EPYC).", "pydefect, finite-size charge corrections, 18 runs: 2 s each on 4 vCPUs (AMD EPYC), summing to 36 s.", "Its runs, timed or not, include those on the perfect crystal, and any on an element, but not those behind its hull of competing phases."]}}